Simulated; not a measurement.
{"formula": "Fe6Ga2C", "space_group": "P4/mmm", "property": "optical response and colour of a metal", "method": {"name": "r²SCAN", "program": "dft", "known_error": "In our tests on 21 metals, its reflectance near 633 nm missed the measured one by 4 percentage points in the median, but by 19 to 28 in copper, TiN and AuAl₂, and in an earlier test by 38 in VN."}, "notes": ["The spectrum is that of independent particles, without local fields or spin–orbit coupling. The free electrons' damping isn't calculated, but taken as 0.1 eV. The transitions between bands are smeared by 0.1 eV, and their lifetimes, which would smooth peaks and dips, are left out.", "A reflectance is a flat surface's at normal incidence, and the colour is that of its mirror reflection in daylight. They and ε are means over polarisations. The film is free-standing and has that mean ε, and the sunlight is AM1.5G. The sphere is far smaller than the wavelength, and a value for a range is a mean over photon energy.", "These are the figures of the magnetic order that is given, and can change much with that order. The plasma energy and colour can be far off if the moments are false.", "The lowest plasmon is taken as the first energy at which ε₁ rises through zero with an ε₂ under 2, or under 5 if that zero is sharp. The strongest peak of energy loss can lie far higher. Over 8 eV ε₁ often grazes zero, so the plasmon can be many eV wide, and another zero could have counted. Its energy hasn't been tested against measurement.", "The remaining notes are on the crystal's structure and ground state.", "r²SCAN puts the magnetic metals Cr, Fe and Co too low in energy beside many of their compounds, so one that has been made can seem unstable, most of all where that element is among its competing phases.", "r²SCAN can give a metal moments that are too large, or that the real one lacks, and can choose the wrong order."], "caution": "The crystal's structure or ground state is in some doubt; see the notes after the results.", "values": {"unscreened_plasma_energy_of_free_electrons_eV": 2.72, "least_unscreened_plasma_energy_over_polarisations_eV": 1.79, "polarisation_of_plasmon_and_onset": "across c", "lowest_plasmon_eV": 17.9, "interband_onset_eV": null, "reflectance_percent": {"450 nm": 46, "550 nm": 49, "633 nm": 53, "650 nm": 54}, "permittivity_at_633_nm": {"ε1": 2.1, "ε2": 20}, "interband_ε2": {"0.5 eV": 45, "0.75 eV": 44, "1 eV": 38, "1.25 eV": 32, "1.5 eV": 23, "2 eV": 20, "3 eV": 16, "5 eV": 9.6}, "colour_CIELAB": {"L*": 76, "a*": 2, "b*": 3, "C*": 4}, "sunlight_absorbed_by_an_opaque_piece_percent": 46, "daylight_through_a_10_nm_film_percent": 25, "width_of_hyperbolic_range_eV": 0.0, "absorption_of_a_small_sphere_in_water_um2_per_um3": {"400 to 700 nm": 14, "700 to 1350 nm": 4.8}, "mean_interband_ε2_from_800_to_2500_nm": 37}, "structure": {"cell": {"a": 3.861, "c": 7.021}, "sites": [["Fe", "2e", 0, 0.5, 0.5], ["Fe", "2f", 0, 0.5, 0], ["Fe", "2g", 0, 0, 0.2769], ["Ga", "2h", 0.5, 0.5, 0.2541], ["C", "1a", 0, 0, 0]], "relaxed_in": "r²SCAN", "starting_structure": "a calculated one from the Materials Project"}, "ground_state": {"method": "r²SCAN", "program": "dft", "energy_above_hull_meV_per_atom": 105, "magnetic_order": "ferrimagnetic"}, "notes_on_the_results": {"notes": ["The free electrons' plasma energy is 2.72 eV (3.1 across c and 1.8 along c). The plasmon is given for light polarised across c, where the crystal conducts best. That polarisation's ε₁ first rises through zero at 0.39 eV, but with an ε₂ of 46 that is too damped to count as a plasmon. The lowest zero that is sharp, or has little loss, is the plasmon at 17.90 eV.", "Up to 8 eV, the mean ε₂ of the transitions between bands has a local peak of 48 at 0.6 eV. For light polarised across c, the ε₂ of the transitions between bands is already over 1 at 0.3 eV, the lowest energy that is looked at, so no onset is given. A clear window, in which it stays under 1 just above the plasmon, is looked for only where the plasmon lies under 5 eV.", "At 633 nm, by axis, ε is −0.22 + 17i across c and 6.8 + 26i along c. Depending on the polarisation, it reflects 52% across c and 54% along c, a contrast of 3 points by the unrounded values.", "The absorption of a small sphere of it in water has no strong, clear peak between 0.5 and 5 eV, but rises to 47 μm² per μm³ by 5 eV. The sphere's plasmon needs ε₁ near −3.5 and a small ε₂.", "From 3.94 eV to 4.20 eV, ε₁ is negative for one polarisation and positive for another, and that is the widest of several such stretches. But to count as hyperbolic it has to be larger in size than ε₂ in both, and no such range is 0.05 eV wide. Within that stretch it comes nearest at 4.04 eV, where ε is 1.1 + 12i across c and −0.67 + 12i along c.", "The remaining notes are on the crystal's structure and ground state.", "Against the structure on which the magnetic orders were first compared, the lowest one's relaxation strains the crystal by up to 3.4%."]}, "run_times": {"this_property": ["r²SCAN single point with independent-particle optics (9 atoms, 810 k-points, 405-point k-mesh for the optics, 133 bands, k·p interpolation between the k-points, spin-polarised): 2.3 min on 4 vCPUs (AMD EPYC)."]}}